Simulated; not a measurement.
{"formula": "RbYCuCl5", "space_group": "C2/c", "property": "band gap", "method": {"name": "HSE06, without phonons or spin–orbit coupling, but for the values that name the coupling", "program": "dft", "known_error": "In our tests on 80 compounds of Cu or Ag, HSE06 missed the measured gap by 0.35 eV on average, and was usually too narrow."}, "notes": ["The remaining notes are on the crystal's structure and ground state.", "r²SCAN binds monovalent Cu in halides too weakly against divalent Cu and the metal, by 0.3 to 0.5 eV for each Cu atom in our tests against measurement. So it makes the real CuCl, CuBr and CuI unstable, and halides with less Cu too stable."], "structure": {"cell": {"a": 8.603, "b": 11.575, "c": 9.736, "beta": 111.14}, "sites": [["Rb", "4e", 0, 0.3579, 0.25], ["Y", "4a", 0, 0, 0], ["Cu", "4e", 0, 0.6876, 0.25], ["Cl", "4e", 0, 0.0833, 0.25], ["Cl", "8f", 0.1125, 0.2046, 0.61], ["Cl", "8f", 0.1927, 0.4225, 0.9369]], "relaxed_in": "r²SCAN+rVV10", "starting_structure": "a calculated one from the Alexandria database"}, "values": {"band_gap_eV": 3.9, "gap_type": "direct", "valence_top_at": "Γ", "conduction_bottom_at": "Γ", "least_direct_gap_eV": 3.9, "band_gap_with_spin_orbit_eV": 3.86}, "ground_state": {"method": "r²SCAN+rVV10", "program": "dft", "energy_above_hull_meV_per_atom": 55, "band_gap_eV": 2.44, "magnetic_order": "none"}, "notes_on_the_results": {"notes": ["The gap with spin–orbit coupling is HSE06's, less the 0.04 eV that the coupling takes from the gap in r²SCAN on this structure."]}, "run_times": {"this_property": ["HSE06 single point with band energies (16 atoms, 24 k-points, bands at 2 k-points): 28 s on 16 vCPUs (Intel Xeon).", "r²SCAN single point (16 atoms, 24 k-points): 14 s on 4 vCPUs (Intel Xeon).", "r²SCAN single point (16 atoms, 100 k-points): 21 s on 16 vCPUs (Intel Xeon).", "r²SCAN single point with band energies (16 atoms, 24 k-points, bands at 55 k-points): 16 s on 16 vCPUs (Intel Xeon).", "r²SCAN single point with band energies (16 atoms, 24 k-points, bands at 13 k-points): 19 s on 4 vCPUs (Intel Xeon).", "r²SCAN+SOC single point with band energies (16 atoms, 24 k-points, with a search for the band edges over many further k-points): 32 s on 16 vCPUs (Intel Xeon).", "Together these used 28 vCPU-minutes.", "Of these, the runs added for a study of the band edges with spin–orbit coupling (methods run: r²SCAN, r²SCAN+SOC) used 21 vCPU-minutes.", "A calculation may also rest on runs that weren't added for it."]}}